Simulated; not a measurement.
{"formula": "CaYPt2Ga4", "space_group": "Amm2", "property": "optical response and colour of a metal", "method": {"name": "r²SCAN", "program": "dft", "known_error": "In our tests on 21 metals, its reflectance near 633 nm missed the measured one by 4 percentage points in the median, but by 19 to 28 in copper, TiN and AuAl₂, and in an earlier test by 38 in VN."}, "notes": ["The spectrum is that of independent particles, without local fields or spin–orbit coupling. The free electrons' damping isn't calculated, but taken as 0.1 eV. The transitions between bands are smeared by 0.1 eV, and their lifetimes, which would smooth peaks and dips, are left out.", "A reflectance is a flat surface's at normal incidence, and the colour is that of its mirror reflection in daylight. They and ε are means over polarisations. The film is free-standing and has that mean ε, and the sunlight is AM1.5G. The sphere is far smaller than the wavelength, and a value for a range is a mean over photon energy.", "The lowest plasmon is taken as the first energy at which ε₁ rises through zero with an ε₂ under 2, or under 5 if that zero is sharp. The strongest peak of energy loss can lie far higher. Over 8 eV ε₁ often grazes zero, so the plasmon can be many eV wide, and another zero could have counted. Its energy hasn't been tested against measurement."], "structure": {"cell": {"a": 6.723, "b": 4.33, "c": 10.204}, "sites": [["Ca", "2a", 0, 0, 0], ["Y", "2b", 0.5, 0, 0.162], ["Pt", "2a", 0, 0, 0.2858], ["Pt", "2b", 0.5, 0, 0.8752], ["Ga", "4c", 0.1955, 0, 0.7161], ["Ga", "4c", 0.3051, 0, 0.4463]], "relaxed_in": "r²SCAN", "starting_structure": "a calculated one from the Open Quantum Materials Database"}, "values": {"unscreened_plasma_energy_of_free_electrons_eV": 4.74, "least_unscreened_plasma_energy_over_polarisations_eV": 4.18, "polarisation_of_plasmon_and_onset": "along b", "lowest_plasmon_eV": 14.02, "interband_onset_eV": null, "reflectance_percent": {"450 nm": 50, "550 nm": 55, "633 nm": 53, "650 nm": 52}, "permittivity_at_633_nm": {"ε1": 0.28, "ε2": 21}, "interband_ε2": {"0.5 eV": 36, "0.75 eV": 28, "1 eV": 28, "1.25 eV": 20, "1.5 eV": 17, "2 eV": 20, "3 eV": 11, "5 eV": 8.7}, "colour_CIELAB": {"L*": 78, "a*": -2, "b*": 4, "C*": 4}, "sunlight_absorbed_by_an_opaque_piece_percent": 42, "daylight_through_a_10_nm_film_percent": 24, "width_of_hyperbolic_range_eV": 0.0, "absorption_of_a_small_sphere_in_water_um2_per_um3": {"400 to 700 nm": 18, "700 to 1350 nm": 6.5}, "mean_interband_ε2_from_800_to_2500_nm": 25}, "ground_state": {"method": "r²SCAN", "program": "dft", "energy_above_hull_meV_per_atom": 8, "magnetic_order": "none"}, "notes_on_the_results": {"notes": ["The free electrons' plasma energy is 4.74 eV (4.2 along a, 5.6 along b and 4.3 along c). The plasmon is given for light polarised along b, where the crystal conducts best. That polarisation's ε₁ first rises through zero at 1.90 eV, but with an ε₂ of 11 that is too damped to count as a plasmon. The lowest zero that is sharp, or has little loss, is the plasmon at 14.02 eV.", "For light polarised along b, the ε₂ of the transitions between bands is already over 1 at 0.3 eV, the lowest energy that is looked at, so no onset is given. A clear window, in which it stays under 1 just above the plasmon, is looked for only where the plasmon lies under 5 eV.", "At 633 nm, by axis, ε is −2.6 + 25i along a, 0.57 + 12i along b and 2.9 + 24i along c. Depending on the polarisation, it reflects 59% along a, 44% along b and 55% along c, a contrast of 15 points.", "The absorption of a small sphere of it in water has no strong, clear peak between 0.5 and 5 eV, but rises to 60 μm² per μm³ by 5 eV. The sphere's plasmon needs ε₁ near −3.5 and a small ε₂.", "From 3.29 eV to 4.99 eV, ε₁ is negative for one polarisation and positive for another, and that is the widest of several such stretches. But to count as hyperbolic it has to be larger in size than ε₂ in both, and no such range is 0.05 eV wide. Within that stretch it comes nearest at 4.20 eV, where ε is −1.6 + 9.6i along a, 2.9 + 10i along b and −2.6 + 9.1i along c."]}, "run_times": {"this_property": ["r²SCAN single point with independent-particle optics (8 atoms, 480 k-points, 64 empty bands, k·p interpolation between the k-points): 33 min on 4 vCPUs (AMD EPYC)."]}}